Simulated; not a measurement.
{"formula": "RbAuS3", "space_group": "C2/c", "property": "orbital make-up of the electronic states", "method": {"name": "r²SCAN+rVV10, with Löwdin's projections of the states", "program": "our DFT code", "known_error": "In our tests on 61 crystals, our DFT code and VASP agreed within 0.05 eV on a centre and 1 point on a share nine times in ten, but another choice of orbitals often changes a share by 10 to 60% of itself, and typically moves a centre by 0.1 eV, or by 0.3 for an early metal's d and 0.7 for a metal's p."}, "notes": ["Our DFT code projects the states on free atoms' orbitals, made orthogonal by Löwdin's method, and our own script averages over energy, so counts and shares are approximate.", "A shell's centre is the mean energy of the middle 80% of its filled states, over all its element's atoms, and its marks are the means around their 10% and 90% points. Its count includes its share of the bonds, so a formally empty shell has one too.", "Energies are from the valence-band top, and states are counted down to −12 eV, or −17 for Rb 4p and S 3p. A shell may have gaps between its marks, so its centre is a mean and needn't be a level. Weight in a distant band can pull a mark far out, and the centre too.", "The shares of the highest filled and the lowest empty state are means over any states that are degenerate with them. Those within 0.3 eV can differ, since a flatter band nearby can outweigh that state.", "The rest of the states lies in shells that aren't named, such as most elements' outer s, or in no orbital, as between the atoms. Most metals' empty p shells aren't projected on, so their neighbours' counts and shares take in part of that weight.", "These states are calculated without spin–orbit coupling, which would split Au 5d and Rb 4p.", "The remaining notes are on the crystal's structure and ground state.", "The gap in r²SCAN+rVV10 is typically 20 to 30% too narrow, by our tests."], "structure": {"cell": {"a": 6.262, "b": 12.578, "c": 7.169, "beta": 108.4}, "sites": [["Rb", "4e", 0, 0.1473, 0.25], ["Au", "4e", 0, 0.4217, 0.25], ["S", "4e", 0, 0.8104, 0.25], ["S", "8f", 0.2474, 0.4101, 0.0734]], "relaxed_in": "r²SCAN+rVV10", "starting_structure": "a calculated one, made by putting other elements into a structure from the Materials Project or the Crystallography Open Database and relaxing it with the learned potential PET-OMat"}, "values": {"filled_shells": {"Rb 4p": {"electrons_per_atom": 6.0, "centre_eV": -10.58, "lower_mark_eV": -10.8, "upper_mark_eV": -10.4}, "Au 5d": {"electrons_per_atom": 9.6, "centre_eV": -3.15, "lower_mark_eV": -5.0, "upper_mark_eV": -1.8}, "S 3p": {"electrons_per_atom": 4.4, "centre_eV": -3.14, "lower_mark_eV": -7.5, "upper_mark_eV": -0.5}}, "shares_within_0.3_eV_of_the_valence_band_top_percent": {"S 3p": 81, "Au 5d": 6, "the rest": 14}, "shares_within_0.3_eV_of_the_conduction_band_bottom_percent": {"S 3p": 66, "Au 5d": 4, "the rest": 30}, "shares_of_the_highest_filled_state_percent": {"S 3p": 82, "Au 5d": 5, "the rest": 13}, "shares_of_the_lowest_empty_state_percent": {"S 3p": 55, "Au 5d": 8, "the rest": 38}}, "ground_state": {"method": "r²SCAN+rVV10", "program": "our DFT code", "energy_above_hull_meV_per_atom": 34, "magnetic_order": "none"}, "notes_on_the_results": {"notes": ["The highest energy at which Rb 4p holds most of the states is −10.38 eV, with no empty range between that and the next filled states."]}, "run_times": {"this_property": ["Our DFT code, r²SCAN+rVV10 single point with density of states (10 atoms, 100 k-points, 968-point k-mesh for the density of states): 45 s on 16 vCPUs (Intel Xeon)."]}}